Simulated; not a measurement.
{"formula": "ScPaS4", "space_group": "C2/m", "property": "relaxed structure and formation energy", "method": {"name": "r²SCAN+rVV10", "program": "dft", "known_error": "On compounds of Pa to Cm in our tests, with or without rVV10, it missed over 50 measured formation enthalpies by 0.07 to 0.08 eV per atom and 147 volumes by 2.2% on average. Its competing phases and elements may have used any of our builds. Put on one zero, their energies agreed within 0.13 meV per atom in nine of ten, but about one magnetic run in fifty ended in another state."}, "notes": ["A learned potential took the relaxation's first steps, and DFT finished it. No distortion of lower symmetry was looked for, except any that an order of spins or orbitals brings, so the crystal may be unstable against one.", "The values with spin–orbit coupling rest on a further run, with no atom moved. All the others leave it out. With Pa to Cm we haven't tested the coupling's effect on the formation energy against measurement, and it can differ much between functionals and between programs.", "The hull is built from a list of measured and predicted phases of these elements, in the same method. Most of those were relaxed by a learned potential and then loosely by DFT, which in a few left the potential's cell as it was.", "In our tests the cohesive energies of 22 transition metals missed by 0.4 eV per atom on average, and a compound carries its elements' errors in proportion.", "In our tests the cohesive energies of Th to Cm missed by up to 1 eV per atom.", "A label such as S1 counts that element's sites, in the structure's order.", "Our list of phases has no other structure of this formula, so none was compared.", "Few compounds of Pa have been made, so a missing competing phase is likelier than usual.", "Protactinium has no stable isotope, so this crystal is radioactive.", "The gap in r²SCAN+rVV10 is typically 20 to 30% too narrow, by our tests.", "With spin–orbit coupling a gap in r²SCAN+rVV10 is usually too narrow, so it needn't be nearer the real one than the gap without."], "values": {"formation_energy_eV_per_atom": -1.905, "energy_above_hull_meV_per_atom": 54, "cohesive_energy_eV_per_atom": 5.8, "band_gap_eV": 1.48, "gap_is_direct": false, "least_direct_gap_eV": 1.5, "density_g_per_cm3": 4.47, "volume_Å3_per_atom": 25.05, "magnetic_order": "none", "formation_energy_with_spin_orbit_eV_per_atom": -1.917, "band_gap_with_spin_orbit_eV": 1.38, "least_direct_gap_with_spin_orbit_eV": 1.41, "dimensions_of_bonding": 2, "is_polar": false, "nearest_neighbours_Å": {"Pa–S": 2.59, "Sc–S": 2.59}, "neighbours": {"Sc": "6 S (2 at 2.59 and 4 at 2.61 Å) [ScS₆ octahedron, angles 82 to 98°]", "Pa": "6 S (2 at 2.59 and 4 at 2.66 Å) [PaS₆ octahedron, angles 85 to 95°]", "S1": "1 Sc at 2.59 Å and 2 Pa at 2.66 Å", "S2": "1 Pa at 2.59 Å and 2 Sc at 2.61 Å"}, "shortest_distances_of_other_pairs_Å": {"Sc–Pa": 3.83, "Sc–Sc": 3.93, "Pa–Pa": 3.93}, "lowest_mixture_of_other_formulas": [{"formula": "Pa2S5", "space_group": "C2/c", "share_of_atoms": 0.583, "formation_energy_eV_per_atom": -1.776, "structure_is_from": "Alexandria"}, {"formula": "Sc2S3", "space_group": "Fddd", "share_of_atoms": 0.417, "formation_energy_eV_per_atom": -2.215, "structure_is_from": "the Materials Project"}], "energy_above_that_mixture_meV_per_atom": 54}, "structure": {"cell": {"a": 13.395, "b": 3.932, "c": 6.573, "beta": 119.72}, "sites": [["Sc", "2a", 0, 0, 0], ["Pa", "2d", 0, 0.5, 0.5], ["S", "4i", 0.1211, 0, 0.7923], ["S", "4i", 0.384, 0, 0.7198]], "relaxed_in": "r²SCAN+rVV10", "before_relaxation": {"source": "a calculated one from the Alexandria database", "space_group": "C2/m", "cell": {"a": 14.447, "b": 3.96, "c": 6.608, "beta": 115.74}, "sites": [["Sc", "2a", 0, 0, 0], ["Pa", "2d", 0, 0.5, 0.5], ["S", "4i", 0.108, 0, 0.7714], ["S", "4i", 0.3964, 0, 0.7384]]}}, "notes_on_the_results": {"notes": ["Through its 6 S, Sc shares edges with 2 Sc and 4 Pa. Through its 6 S, Pa shares edges with 4 Sc and 2 Pa.", "The strongest bonds, judged by their lengths, form layers, and the shortest contact between those is S–S at 3.73 Å.", "The formation energy is relative to hcp Sc (ferromagnetic in r²SCAN+rVV10, unlike the real metal; the moments lower that metal by about 40 meV per Sc atom), tetragonal Pa and orthorhombic S₈.", "No moments survive from a start with parallel spins.", "The band gap is indirect, from the zone-boundary point k = (1, 0, −0.5) to the zone-boundary point k = (0, 0, 0.5). The least direct gap lies at the zone-boundary point k = (1, 0, −0.5). Here k is in the reciprocal axes of the conventional cell."]}, "run_times": {"relaxation_and_ground_state": ["The learned potential PET-MAD, first guess at the structure, which DFT may not use (6 atoms): 12 s on 4 vCPUs (AMD EPYC).", "r²SCAN+rVV10 single point (6 atoms, 60 k-points, spin-polarised): 6 s on 16 vCPUs (Intel Xeon).", "r²SCAN+rVV10 single point (6 atoms, 45 k-points): 6 s on 4 vCPUs (Intel Xeon 6975P-C).", "r²SCAN+rVV10 relaxation (6 atoms, 60 k-points, 9 steps): 5 s on one H100 GPU.", "r²SCAN+rVV10 relaxation, 2 runs (6 atoms): 7 s (60 k-points, 2 steps) and 29 s (240 k-points, 5 steps) on 4 vCPUs.", "r²SCAN+rVV10 single point with band energies, 2 runs (6 atoms, 60 k-points): 11 s (bands at 21 k-points) and 14 s (bands at 114 k-points) on 4 vCPUs (Intel Xeon).", "r²SCAN+rVV10+SOC single point with band energies (6 atoms, 45 k-points, bands at 10 k-points): 12 s on 4 vCPUs (AMD EPYC).", "r²SCAN+rVV10+SOC single point with band energies (6 atoms, 45 k-points, with a search for the band edges over many further k-points): 8 s on 16 vCPUs (AMD EPYC).", "Together these used 9.8 vCPU-minutes and 5 s of an H100."]}}